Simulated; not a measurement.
{"formula": "Fe4Pt5Al", "space_group": "P4/mmm", "property": "electric field gradients and quadrupole couplings", "method": {"name": "r²SCAN", "program": "dft", "known_error": "These runs use the DFT code's usual PAW data, as the ground state did."}, "notes": ["The gradients are for atoms at rest. Vzz is the tensor's principal value of largest size. A coupling is the size of eQVzz/h, for the isotope's tabulated quadrupole moment Q (Stone, IAEA, INDC(NDS)-0833, 2021). A site's number counts its element's sites in the structure's order.", "Spin–orbit coupling is left out, which can move the gradients at and beside Pt. In our tests it moved some heavy elements' by next to nothing, and Bi's in Bi₂Se₃ by over half.", "The gradients are those of the magnetic state, whose order, uneven filling of the orbitals or slight distortion can give a site a gradient or an asymmetry that the structure's symmetry forbids. Where it makes a site's atoms differ, the largest is given. An NQR line leaves out the hyperfine field of that order, which would split it.", "The remaining notes are on the crystal's structure and ground state.", "r²SCAN puts the magnetic metals Cr, Fe and Co too low in energy beside many of their compounds, so one that has been made can seem unstable, most of all where that element is among its competing phases.", "r²SCAN can give a metal moments that are too large, or that the real one lacks, and can choose the wrong order."], "caution": "Some of these results are doubtful; see the notes after them.", "structure": {"cell": {"a": 2.764, "c": 18.318}, "sites": [["Fe", "2g", 0, 0, 0.1004], ["Fe", "2g", 0, 0, 0.3007], ["Pt", "1c", 0.5, 0.5, 0], ["Pt", "2h", 0.5, 0.5, 0.201], ["Pt", "2h", 0.5, 0.5, 0.4056], ["Al", "1b", 0, 0, 0.5]], "relaxed_in": "r²SCAN", "starting_structure": "a calculated one from the Alexandria database"}, "values": {"sites": {"Fe1": {"Vzz_1e21_V_per_m2": 2.44, "asymmetry": 0.0}, "Fe2": {"Vzz_1e21_V_per_m2": 4.4, "asymmetry": 0.0}, "Pt1": {"Vzz_1e21_V_per_m2": 6.66, "asymmetry": 0.0, "Vzz_axis": "along c"}, "Pt2": {"Vzz_1e21_V_per_m2": 6.11, "asymmetry": 0.0, "Vzz_axis": "along c"}, "Pt3": {"Vzz_1e21_V_per_m2": 15.9, "asymmetry": 0.0, "Vzz_axis": "along c"}, "Al": {"Vzz_1e21_V_per_m2": -0.89, "asymmetry": 0.0, "isotope": "27Al", "quadrupole_coupling_size_MHz": 3.15, "highest_NQR_line_MHz": 0.946}}}, "ground_state": {"method": "r²SCAN", "program": "dft", "energy_above_hull_meV_per_atom": 11, "magnetic_order": "ferromagnetic", "kind_of_order_is_decided_in_this_method": false}, "notes_on_the_results": {"notes": ["By Löwdin's projections in the DFT code, Pt1's d orbitals hold 9.07 electrons, and dxy + dx²−y² − (dxz + dyz)/2 − dz² is −0.06, with z along the axis of Vzz; Pt2's d orbitals hold 9.06 electrons, and dxy + dx²−y² − (dxz + dyz)/2 − dz² is −0.05, with z along the axis of Vzz; Pt3's d orbitals hold 9.06 electrons, and dxy + dx²−y² − (dxz + dyz)/2 − dz² is −0.05, with z along the axis of Vzz. These counts move charge from anions to cations, so they compare only between sites with like neighbours, and to about 0.03 electron. A positive imbalance makes Vzz more positive, but uneven p orbitals, which aren't counted, often outweigh it.", "The gradient at Pt1, Pt2 and Pt3 is what is left of large parts that cancel.", "At Fe1, Fe2 and Al, a coarser mesh of k-points may change the gradient by up to a quarter, or by 0.04 × 10²¹ V/m² where it is small.", "We haven't compared a gradient at Pt1, Pt2 and Pt3 with measurement, so the known error doesn't cover it.", "The remaining notes are on the crystal's structure and ground state.", "The magnetic order is undecided, since the lowest states are too close to rank with confidence."]}, "run_times": {"this_property": ["r²SCAN single point with electric field gradients (10 atoms, 2,700 k-points, spin-polarised): 2.1 min on 16 vCPUs (Intel Xeon).", "r²SCAN single point with electric field gradients on a coarser k-mesh as a check (10 atoms, 1,352 k-points, spin-polarised): 3.9 min on 4 vCPUs (Intel Xeon).", "r²SCAN single point (10 atoms, 676 k-points, spin-polarised): 28 s on 16 vCPUs (AMD EPYC).", "Together these used 57 vCPU-minutes."]}}